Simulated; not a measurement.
{"formula": "MoCoZn", "space_group": "I4mm", "property": "magnetocrystalline anisotropy and orbital moments", "method": {"name": "r²SCAN with spin–orbit coupling, in the projected form, by second variation, summed by tetrahedra", "program": "dft", "known_error": "On 20 ferromagnetic metals in our tests, given their measured structures and orders, it had the measured easy direction for 16 and the anisotropy constant within a factor of two for 10, but another order can reverse its sign. r²SCAN has no unique form for spins that can tilt. On 60 random magnets with small cells, in the DFT code but with smearing, older PAW data and coarser k-meshes, the spin–orbit part in its multicollinear form, which we trust less, differed from the projected form's by a median of 21%, and had the other sign for 6. In the projected form, second variation came within 10% of self-consistent runs for 56 of the 58 of those that had both."}, "notes": ["In the calculated order, spins are opposed in all of the Co–Co pairs at 2.76 Å and in none at 3.90 Å. The real crystal's pattern can be another.", "The anisotropy is for 0 K, and includes the dipolar energy. We haven't tested the orbital moments against measurements.", "The remaining notes are on the crystal's structure and ground state.", "r²SCAN puts the magnetic metals Cr, Fe and Co too low in energy beside many of their compounds, so one that has been made can seem unstable, most of all where that element is among its competing phases.", "r²SCAN can give a metal moments that are too large, or that the real one lacks, and can choose the wrong order."], "caution": "Some of these results are doubtful; see the notes after them.", "values": {"anisotropy_constant_MJ_per_m3": 0.065, "anisotropy_energy_meV_per_magnetic_atom": 0.016, "easy_axis": "c", "hard_axis": "[110]", "direction_is_clear_of_the_k_point_error": true, "orbital_moments_μB": {"spins along c": {"Co": 0.07}, "spins along [1 −1 0]": {"Co": 0.068}}}, "structure": {"cell": {"a": 2.76, "c": 10.442}, "sites": [["Mo", "2a", 0, 0, 0], ["Co", "2a", 0, 0, 0.3413], ["Zn", "2a", 0, 0, 0.6881]], "relaxed_in": "r²SCAN", "starting_structure": "a calculated one from the Alexandria database"}, "ground_state": {"method": "r²SCAN", "program": "dft", "energy_above_hull_meV_per_atom": 90, "magnetic_order": "antiferromagnetic"}, "notes_on_the_results": {"notes": ["Spin–orbit coupling is added to the collinear state by second variation. In r²SCAN the spin moments within atomic spheres are Mo ±0.08, Co ±1.57 μB.", "The easiest direction is c. Spins along [1 −1 0] cost 0.0161 meV per magnetic atom more, and along [110], the hardest, 0.0341. The barrier between the first two is K = 0.065 MJ/m³, to within about 0.022 from the k-points and how they are summed. The order has less symmetry than the crystal, and this is for the domain whose spins are reversed by the shortest step along [1 −1 1] and kept by that along [111].", "In meV per magnetic atom, the energy along [1 −1 0] less that along c is made of +0.0051 from spin–orbit coupling in second variation with smearing, +0.0002 from removing the smearing and +0.0108 from the dipolar fields between the atoms (without a sample's shape). Half the change in each element's spin–orbit energy is Mo −0.0578, Co +0.0575, Zn +0.0055. That splits what two elements cause together equally between them, and would add up to the first part if second order were exact.", "Orbital moments are means over a site's atoms, projected on orthogonalised (Löwdin) atomic orbitals, in second variation, and positive where parallel to the atom's spin.", "The elements' parts nearly cancel, so second variation may be far off a self-consistent result.", "The dipolar part is summed over the spin density of the run without spin–orbit coupling. It leaves out each atom's field on itself, taking an atom to be all the points that lie nearest to it. With touching spheres as the atoms, it would be +0.0102 meV per magnetic atom, in place of +0.0108.", "In its projected form, r²SCAN sees the spin density only along the direction that is being tested, so a tilt of the spins away from that direction has no exchange field.", "The finest k-mesh has 4,800 points. The directions' energies are summed on it by tetrahedra, which have no smearing but converge more slowly with the k-mesh. The density, the spin and orbital moments and the elements' shares have a Gaussian smearing of 0.1 eV. The PAW data and the cutoff, of 561 eV, are the defaults of the DFT code."]}, "run_times": {"this_property": ["r²SCAN single point (6 atoms, 600 k-points, spin-polarised): 45 s on 4 vCPUs (Intel Xeon).", "NumPy and SciPy, dipolar sum over the spin density: 2 s on 4 vCPUs (Intel Xeon).", "r²SCAN single point with force-theorem magnetic anisotropy, continued from the converged state (6 atoms, 600 k-points, 4,800-point k-mesh for the non-self-consistent bands, spin-polarised): 4.2 min on 4 vCPUs (Intel Xeon).", "Together these used 20 vCPU-minutes."]}}